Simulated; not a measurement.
{"formula": "Y7RhS5", "space_group": "Cmcm", "property": "Bader charges", "method": {"name": "r²SCAN, with Bader's analysis of the density", "program": "our DFT code", "known_error": "In our tests on over 100 crystals, our DFT code's and VASP's mean charges of an element differed by 0.01 e in the median, and by about 0.3 e at most, in perchlorates, where our DFT code's match a calculation with all the electrons."}, "notes": ["Sites are numbered by element in the order of the structure's list, and are given only where an element's atoms differ by 0.05 e or more.", "A Bader charge is not an oxidation state: in a salt it's usually smaller, and in an alloy it also counts how the atoms share the space.", "Our own script averages the atoms' charges, and gives any maximum of the density on a bond between two like atoms of a non-metal or metalloid to those atoms.", "Electrons between the atoms, as in an electride, count as an atom's unless the density has a maximum there."], "structure": {"cell": {"a": 3.847, "b": 12.871, "c": 23.601}, "sites": [["Y", "4c", 0, 0.4611, 0.25], ["Y", "8f", 0, 0.0901, 0.6107], ["Y", "8f", 0, 0.195, 0.1789], ["Y", "8f", 0, 0.3613, 0.5361], ["Rh", "4c", 0, 0.8056, 0.25], ["S", "4a", 0, 0, 0], ["S", "8f", 0, 0.2758, 0.0709], ["S", "8f", 0, 0.449, 0.6409]], "relaxed_in": "r²SCAN", "starting_structure": "a calculated one from the Alexandria database"}, "values": {"mean_charges_e": {"Y": 1.62, "Rh": -2.88, "S": -1.69}, "charges_of_unlike_sites_e": {"Y1": 1.46, "Y2": 1.7, "Y3": 1.48, "Y4": 1.75, "S1": -1.65, "S2": -1.71, "S3": -1.68}, "mean_basin_volumes_Å3": {"Y": 16.9, "Rh": 39.7, "S": 26.9}}, "ground_state": {"method": "r²SCAN", "program": "our DFT code", "energy_above_hull_meV_per_atom": 3, "magnetic_order": "none"}, "run_times": {"this_property": ["Our DFT code, r²SCAN single point with Bader charges (26 atoms, 216 k-points): 32 s on 16 vCPUs (AMD EPYC)."]}}